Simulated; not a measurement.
{"formula": "LaP2", "space_group": "Cc", "property": "quasiparticle band gap", "method": {"name": "G₀W₀ from r²SCAN, without phonons or spin–orbit coupling, but for the values that name the coupling", "program": "dft", "known_error": "In our tests on 44 semiconductors without heavy atoms, none an oxide, G₀W₀ from r²SCAN missed the measured band gap by 0.15 eV on average, and was more often too wide."}, "notes": ["For the gap with spin–orbit coupling, each band edge is moved as the coupling moves it in r²SCAN.", "The DFT code gives the quasiparticle levels, and our own scripts extrapolate them in plane waves and k-points and interpolate them onto a denser mesh of k-points.", "Coordinates of k are in the reciprocal axes of the conventional cell."], "values": {"band_gap_eV": 0.96, "gap_type": "indirect", "valence_top_at": "Γ", "conduction_bottom_at": "zone-boundary point k = (0, 1, 0)", "least_direct_gap_eV": 1.28, "least_direct_gap_at": "zone-boundary point k = (0, 1, 0)", "numerical_error_eV": 0.08, "quasiparticle_weight_at_valence_top": 0.75, "quasiparticle_weight_at_conduction_bottom": 0.77, "gap_between_the_same_states_in_r²SCAN_eV": 0.73, "gap_between_the_same_states_with_bare_exchange_eV": 5.4, "band_gap_with_spin_orbit_eV": 0.96, "least_direct_gap_with_spin_orbit_eV": 1.28}, "structure": {"cell": {"a": 12.598, "b": 14.034, "c": 8.881, "beta": 134.65}, "sites": [["La", "4a", 0, 0.0376, 0], ["La", "4a", 0.1036, 0.4572, 0.9107], ["La", "4a", 0.1766, 0.2279, 0.7529], ["La", "4a", 0.3802, 0.1919, 0.5569], ["P", "4a", 0.0639, 0.1332, 0.3556], ["P", "4a", 0.2046, 0.3794, 0.3185], ["P", "4a", 0.294, 0.1289, 0.1459], ["P", "4a", 0.3135, 0.0346, 0.9538], ["P", "4a", 0.3213, 0.3722, 0.6552], ["P", "4a", 0.3954, 0.3691, 0.105], ["P", "4a", 0.4619, 0.2443, 0.3068], ["P", "4a", 0.4652, 0.1152, 0.9607]], "relaxed_in": "r²SCAN", "starting_structure": "a measured one from the Crystallography Open Database"}, "ground_state": {"method": "r²SCAN", "program": "dft", "energy_above_hull_meV_per_atom": 0, "band_gap_eV": 0.73, "magnetic_order": "none"}, "notes_on_the_results": {"notes": ["On 12 k-points, with the screening and the empty bands cut off at 100 eV, G₀W₀'s gap is an unconverged 0.96 eV. Extrapolating the mesh, from 6 and 12 points, changes that by 0.00 eV. Extrapolating the basis, by runs with harder PAW files and cutoffs of up to 260 eV on a coarser mesh, and by a remainder that is fitted to higher cutoffs in small cells, changes it by 0.00 eV. The numerical error is about ±0.08 eV, mostly from carrying the basis's effect from the coarser mesh to the edge states.", "Spin–orbit coupling changes r²SCAN's gap by under 0.02 eV."]}, "run_times": {"this_property": ["G₀W₀@r²SCAN quasiparticle energies with their ground state, 3 runs (24 atoms): from 28 s (1 k-point, 2,772 bands, 165 eV screening cutoff) to 5.6 min (12 k-points, 1,352 bands, 100 eV screening cutoff) on 16 vCPUs, summing to 7.1 min.", "G₀W₀@r²SCAN quasiparticle energies with their ground state, 2 runs (24 atoms, 1 k-point): 41 s (1,352 bands, 100 eV screening cutoff) and 69 s (1,448 bands, 105 eV screening cutoff) on 4 vCPUs (Intel Xeon).", "G₀W₀@r²SCAN quasiparticle energies with their ground state (24 atoms, 1 k-point, 5,401 bands, 260 eV screening cutoff): 82 s on 60 vCPUs (Intel Xeon).", "r²SCAN single point with band energies (24 atoms, 48 k-points, bands at 5 k-points): 27 s on 16 vCPUs (Intel Xeon).", "r²SCAN+SOC single point with band energies (24 atoms, 3×3×3 k-mesh, with a search for the band edges over many further k-points): 68 s on 16 vCPUs (Intel Xeon).", "Together these used 3.8 vCPU-hours."]}}